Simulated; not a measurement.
{"formula": "BiMnCl6", "space_group": "C2", "property": "magnetic ground state among collinear orders", "method": {"name": "r²SCAN+U+rVV10 (U = 1.7 eV on Mn)", "program": "dft", "known_error": "On oxides and halides with a U in our tests, it told rightly whether a magnet has a net moment or is an antiferromagnet in 158 of 184, missed measured ordered moments by 0.3 μB on average, and gave an order to 10 of 11 that really have none. Its competing phases and elements may have used any of our builds. Put on one zero, their energies agreed within 0.13 meV per atom in nine of ten, but about one magnetic run in fifty ended in another state."}, "notes": ["The moments are spins alone, and a site's is that within a sphere whose radius is about 0.4 of its atom's shortest bond.", "A label such as Cl1 counts that element's sites, in the structure's order.", "The values with spin–orbit coupling rest on a further run, with no atom moved and the spins started along c. All the others leave it out.", "In our tests on five chlorides and bromides, the gap in r²SCAN with a U was up to 1.5 eV too narrow."], "caution": "Some of these results are doubtful; see the notes after them.", "values": {"magnetic_order": "ferromagnetic", "kind_of_order_is_decided_in_this_method": false, "net_moment_μB_per_formula_unit": 4.0, "magnetisation_T": 0.22, "site_moments_μB": {"Mn": 3.76, "Cl1": -0.06}, "with_spin_orbit": {"sizes_of_spin_moments_μB": {"Mn": 3.76}, "net_spin_moment_μB_per_formula_unit": 4.0}, "without_it_on_the_same_k_points": {"sizes_of_spin_moments_μB": {"Mn": 3.76}, "net_spin_moment_μB_per_formula_unit": 4.0}, "list_of_orders": [{"order": "spins opposed in all of the Mn–Mn pairs at 6.07 Å, none at 6.48 Å and all at 6.64 Å", "energy_meV_per_magnetic_atom": -0.2}, {"order": "parallel spins", "energy_meV_per_magnetic_atom": 0}, {"order": "spins opposed in none of the Mn–Mn pairs at 6.07 Å, all at 6.48 Å and half at 6.64 Å", "energy_meV_per_magnetic_atom": 0.1}, {"order": "spins opposed in none of the Mn–Mn pairs at 6.07 Å, none at 6.48 Å and all at 6.64 Å", "energy_meV_per_magnetic_atom": 0.5}]}, "structure": {"cell": {"a": 6.484, "b": 11.581, "c": 6.069, "beta": 108.86}, "sites": [["Bi", "2a", 0, 0, 0], ["Mn", "2a", 0, 0.3246, 0], ["Cl", "4c", 0.2165, 0.3208, 0.77], ["Cl", "4c", 0.2281, 0.1701, 0.2526], ["Cl", "4c", 0.2298, 0.4712, 0.256]], "relaxed_in": "r²SCAN+U+rVV10 (U = 1.7 eV on Mn)", "starting_structure": "a calculated one from the Open Quantum Materials Database"}, "ground_state": {"method": "r²SCAN+U+rVV10", "program": "dft", "energy_above_hull_meV_per_atom": 31}, "notes_on_the_results": {"notes": ["By their coarse meshes of k-points, the list's energies can be several meV off.", "The magnetic order is undecided, since the lowest states are too close to rank with confidence. One of them has opposed spins and no net moment, and the values are for another.", "No state is clearly lower than this one, of those found from six collinear starts. The list's distances and energies, per Mn, are from rougher runs with fewer k-points, on the structure relaxed from parallel spins. With the full k-points, and relaxed only where that promised a gain, the best other state lies 0.2 meV per Mn lower. That is so slight that parallel spins are shown by convention. The gap depends on the order: in r²SCAN+U+rVV10 and on the same k-points, another state, with opposed spins and no net moment, has a gap that is 0.11 eV wider. In the rougher runs, an opposed order at +1.8 meV per Mn has a gap in r²SCAN+U+rVV10 that is 0.21 eV wider than parallel spins'. The list leaves out further states, from +0.9 up.", "The electrons with a U may settle in several states, and this is the lowest that a search found in this cell."]}}